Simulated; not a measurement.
{"formula": "Ta3N5", "space_group": "Cmcm", "property": "relaxed structure and ground state", "method": {"name": "HSEsol", "program": "dft", "in_general": "The crystal is relaxed with density functional theory in a plane-wave PAW code, using HSEsol, a hybrid of PBEsol with a quarter of exact exchange at short range, with spin. DFT starts from a learned potential's guess (PET-MAD or PET-OMat) where that lies near the starting structure, and from the starting structure too where the guess goes far. A few collinear magnetic orders are tried wherever a moment survives, and the relaxation keeps the starting symmetry unless such an order lowers it. All this is at 0 K, for perfectly ordered crystals, without zero-point energy, spin–orbit coupling, a Hubbard U or long-range dispersion forces. Here r²SCAN relaxes each crystal first and searches its magnetic orders. HSEsol then relaxes it again on a coarser k-mesh, and its energy is corrected to the usual mesh by the change that r²SCAN shows between the two. In HSE06, where we tested it, that leaves an error of about 2 meV per atom in an insulator, and up to 20 in a metal. Where both functionals give a crystal no moments and a gap of over 0.15 eV, and r²SCAN shows that the coarser mesh displaces its structure, that is corrected in the same way.", "caveats": ["HSEsol keeps HSE06's screening length, which HSE06's authors chose partly by its agreement with 13 solids' measured band gaps, and this crystal may have been among them."]}, "structure": {"cell": {"a": 3.851, "b": 10.191, "c": 10.214}, "sites": [["Ta", "4c", 0, 0.1971, 0.25], ["Ta", "8f", 0, 0.1337, 0.5597], ["N", "4c", 0, 0.7636, 0.25], ["N", "8f", 0, 0.0469, 0.1188], ["N", "8f", 0, 0.3072, 0.0739]], "relaxed_in": "HSEsol", "starting_structure": "a measured one from the Crystallography Open Database", "before_relaxation": {"space_group": "Cmcm", "cell": {"a": 3.886, "b": 10.212, "c": 10.262}, "sites": [["Ta", "4c", 0, 0.1971, 0.25], ["Ta", "8f", 0, 0.1346, 0.5591], ["N", "4c", 0, 0.7632, 0.25], ["N", "8f", 0, 0.047, 0.1195], ["N", "8f", 0, 0.3086, 0.0738]]}}, "values": {"volume_Å3_per_atom": 12.53, "density_g_per_cm3": 10.16, "formation_energy_eV_per_atom": -1.234, "band_gap_eV": 2.19, "least_direct_gap_eV": 2.42, "magnetic_order": "none"}, "measured": ["Measured at 16 K: a = 3.886 Å, b = 10.212 Å and c = 10.262 Å (Acta Crystallographica C 47, 2291, 1991; COD 1005006). The relaxed volume is 1.6% smaller. In the measured cell, the relaxed fractional coordinates put every atom within 0.02 Å of its measured place."], "notes_on_the_results": {"notes": ["Relaxed Ta₃N₅: space group Cmcm, 16 atoms in the primitive cell, 12.53 Å³ per atom, 10.16 g/cm³", "Neighbours: Ta1 has 6 N (2 at 2.03, 2 at 2.04 and 2 at 2.12 Å) and 6 Ta at 3.23 Å. Ta2 has 6 N at 1.94 to 2.23 Å and 6 Ta (1 at 2.99, 3 at 3.23 and 2 at 3.29 Å). N1 has 4 Ta (2 at 2.04 and 2 at 2.21 Å). N2 has 3 Ta (1 at 1.94 and 2 at 2.03 Å). N3 has 4 Ta (2 at 2.02, 1 at 2.12 and 1 at 2.23 Å).", "Formation energy: −1.234 eV per atom, from bcc Ta (space group Im-3m) and N₂ molecules.", "Magnetism: no moments.", "r²SCAN had relaxed the crystal to 12.78 Å³ per atom.", "Band gap (HSEsol): 2.19 eV, indirect, from a point near k = (0.29, 0, 0) to the zone-boundary point k = (0, 1, 0). The least direct gap is 2.42 eV, at a point near k = (0, 0.5, 0). On this structure r²SCAN's gap is 1.59 eV, and its least direct gap is 1.85 eV. Here k is in the reciprocal axes of the conventional cell."]}, "run_times": {"this_calculation": ["r²SCAN single point, 4 runs (16 atoms): from 6 s (24 k-points) to 12 s (180 k-points) on 4 vCPUs (Intel Xeon), summing to 38 s.", "r²SCAN relaxation (16 atoms, 48 k-points, 7 steps): 10 s on 4 vCPUs (AMD EPYC 9R45).", "HSEsol relaxation (16 atoms, 24 k-points, 7 steps): 2.5 min on 16 vCPUs (Intel Xeon).", "r²SCAN single point with band energies (16 atoms, 48 k-points, bands at 82 k-points): 20 s on 16 vCPUs (Intel Xeon).", "r²SCAN single point with band energies, 2 runs (16 atoms, 48 k-points): 7 s (bands at 23 k-points) and 7 s (bands at 10 k-points) on 4 vCPUs (Intel Xeon).", "HSEsol single point with band energies (16 atoms, 81 k-points, bands at 7 k-points): 2.3 min on 16 vCPUs (Intel Xeon).", "Together these used 86 vCPU-minutes."]}}